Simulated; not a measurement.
{"formula": "K2PbCl4", "space_group": "Pbam", "property": "Bader charges", "method": {"name": "r²SCAN+rVV10, with Bader's analysis of the density", "program": "our DFT code", "known_error": "In our tests on over 100 crystals, our DFT code's and VASP's mean charges of an element differed by 0.01 e in the median, and by about 0.3 e at most, in perchlorates, where our DFT code's match a calculation with all the electrons."}, "notes": ["A Bader charge is not an oxidation state: in a salt it's usually smaller, and in an alloy it also counts how the atoms share the space.", "Our own script averages the atoms' charges, and gives any maximum of the density on a bond between two like atoms of a non-metal or metalloid to those atoms.", "The values leave out spin–orbit coupling.", "The remaining notes are on the crystal's structure and ground state.", "Without spin–orbit coupling, the gap in r²SCAN+rVV10 of a halide of Tl or Pb is typically about 10% too narrow.", "With spin–orbit coupling a gap in r²SCAN+rVV10 is usually too narrow, so it needn't be nearer the real one than the gap without."], "structure": {"cell": {"a": 7.739, "b": 12.482, "c": 4.423}, "sites": [["K", "4g", 0.0838, 0.3157, 0], ["Pb", "2b", 0, 0, 0.5], ["Cl", "4g", 0.2361, 0.0486, 0], ["Cl", "4h", 0.14, 0.7892, 0.5]], "relaxed_in": "r²SCAN+rVV10", "starting_structure": "a calculated one from the Alexandria database"}, "values": {"mean_charges_e": {"K": 0.86, "Pb": 1.32, "Cl": -0.76}, "mean_basin_volumes_Å3": {"K": 20.9, "Pb": 24.4, "Cl": 34.7}}, "ground_state": {"method": "r²SCAN+rVV10", "program": "our DFT code", "energy_above_hull_meV_per_atom": 14, "magnetic_order": "none"}, "notes_on_the_results": {"notes": ["The basins leave out 4% of the cell, where the density is under 0.001 electrons per bohr³."]}, "run_times": {"this_property": ["Our DFT code, r²SCAN+rVV10 single point with Bader charges (14 atoms, 135 k-points): 15 s on 16 vCPUs (Intel Xeon)."]}}